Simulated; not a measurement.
{"formula": "In4Te3", "space_group": "Pnnm", "property": "core-level binding energy in X-ray photoemission", "of": {"line": "Te 3d5/2"}, "method": {"name": "HSE06 without the valence electrons' spin–orbit coupling, with a core electron taken out of one atom in a supercell of 84 atoms, and the valence electrons relaxed (ΔSCF)", "program": "dft", "known_error": "In our tests without moments, this calculation in HSE06 put 15 measured lines of elements past Ti too low by 0.4 to 2.8 eV, so only differences between one element's crystals should be set against measurements."}, "notes": ["The hole leaves the supercell charged. The DFT code adds 0.09 eV for its periodic images, with the electrons' permittivity of 15.6 to 19.2 that it gives in r²SCAN.", "Counted from the valence band's top, an energy tells as much of that top as of the atom's charge, and a spectrum that is counted from the Fermi level would lie higher.", "If the valence band's top is mainly of the p states of Te, spin–orbit coupling would raise it, and the energy with it, by tenths of an eV.", "The sites of Te are numbered as the structure lists them, and a value without a site is the mean over its atoms.", "The energies are the calculation's own, with no measured line to set their scale. In the supercell, the DFT code's search for a lower state of the electrons was off. Satellites, vibrations and surfaces are left out."], "caution": "The crystal's structure or ground state is in some doubt; see the notes after the results.", "structure": {"cell": {"a": 12.838, "b": 15.713, "c": 4.454}, "sites": [["In", "4g", 0.0257, 0.1852, 0], ["In", "4g", 0.1063, 0.4292, 0], ["In", "4g", 0.1456, 0.0375, 0], ["In", "4g", 0.1554, 0.7145, 0], ["Te", "4g", 0.3525, 0.4241, 0], ["Te", "4g", 0.3598, 0.0961, 0], ["Te", "4g", 0.3628, 0.7758, 0]], "relaxed_in": "r²SCAN+rVV10", "starting_structure": "a measured one from the Crystallography Open Database"}, "values": {"binding_energy_from_the_valence_band_top_eV": 569.47, "binding_energy_from_the_valence_band_top_by_site_eV": {"Te1": 569.34, "Te2": 569.59, "Te3": 569.46}, "counted_from": "the valence band's top"}, "ground_state": {"method": "r²SCAN+rVV10", "program": "dft", "energy_above_hull_meV_per_atom": 0, "magnetic_order": "none"}, "notes_on_the_results": {"notes": ["The same calculation in plain r²SCAN gives a mean of 572.25 eV. Part of that difference is the core's own, and alike in all of the element's crystals.", "The remaining notes are on the crystal's structure and ground state.", "The ground state's band edges weren't searched for again with spin–orbit coupling, so its gap with that may be too wide.", "In r²SCAN+rVV10, a gap as narrow as this crystal's is often half the real one, or less."]}, "run_times": {"this_property": ["HSE06 single point (28 atoms, 12 k-points): 56 s on 16 vCPUs (AMD EPYC).", "r²SCAN DFPT permittivity and Born charges with their ground state (28 atoms, 48 k-points, 144-point k-mesh for the density and further k-points of its own for the field's response): 5.6 min on 16 vCPUs (AMD EPYC).", "pydefect, image-charge correction: 1 s on 4 vCPUs (AMD EPYC).", "HSE06 ΔSCF core-level binding energy from a ground state and a spin-polarised core-hole run, 3 runs (84 atoms, 4 k-points): 2.7 to 3.7 h each on 32 vCPUs (Intel Xeon), summing to 9.9 h.", "r²SCAN+rVV10 single point (28 atoms, 12 k-points): 23 s on 4 vCPUs (AMD EPYC).", "r²SCAN single point (28 atoms, 12 k-points): 22 s on 4 vCPUs (AMD EPYC).", "r²SCAN ΔSCF core-level binding energy from a ground state and a spin-polarised core-hole run, 3 runs (84 atoms, 4 k-points): 7.0 to 7.9 min each on 16 vCPUs (AMD EPYC), summing to 23 min.", "Together these used 325 vCPU-hours."]}}